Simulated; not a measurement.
{"formula": "ScNiP", "space_group": "P2_1/m", "property": "optical response and colour of a metal", "method": {"name": "r²SCAN", "program": "dft", "known_error": "In our tests on 21 metals, its reflectance near 633 nm missed the measured one by 4 percentage points in the median, but by 19 to 28 in copper, TiN and AuAl₂, and in an earlier test by 38 in VN."}, "notes": ["The spectrum is that of independent particles, without local fields or spin–orbit coupling. The free electrons' damping isn't calculated, but taken as 0.1 eV. The transitions between bands are smeared by 0.1 eV, and their lifetimes, which would smooth peaks and dips, are left out.", "A reflectance is a flat surface's at normal incidence, and the colour is that of its mirror reflection in daylight. They and ε are means over polarisations. The film is free-standing and has that mean ε, and the sunlight is AM1.5G. The sphere is far smaller than the wavelength, and a value for a range is a mean over photon energy."], "caution": "Some of these results are doubtful; see the notes after them.", "structure": {"cell": {"a": 6.235, "b": 3.739, "c": 10.663, "beta": 89.98}, "sites": [["Sc", "2e", 0.0187, 0.25, 0.1236], ["Sc", "2e", 0.1588, 0.25, 0.4226], ["Sc", "2e", 0.519, 0.25, 0.2051], ["Ni", "2e", 0.1444, 0.25, 0.7062], ["Ni", "2e", 0.5061, 0.25, 0.5888], ["Ni", "2e", 0.6435, 0.25, 0.9591], ["P", "2e", 0.2682, 0.25, 0.9232], ["P", "2e", 0.7331, 0.25, 0.4112], ["P", "2e", 0.7711, 0.25, 0.7491]], "relaxed_in": "r²SCAN", "starting_structure": "a calculated one from the Alexandria database"}, "values": {"unscreened_plasma_energy_of_free_electrons_eV": null, "polarisation_of_plasmon_and_onset": "none, as they are those of the mean ε", "lowest_plasmon_eV": null, "interband_onset_eV": null, "reflectance_percent": {"450 nm": 46, "550 nm": 47, "633 nm": 50, "650 nm": 50}, "permittivity_at_633_nm": {"ε1": 8.7, "ε2": 21}, "interband_ε2": {"0.5 eV": 32, "0.75 eV": 16, "1 eV": 17, "1.25 eV": 18, "1.5 eV": 21, "2 eV": 20, "3 eV": 16, "5 eV": 9.7}, "colour_CIELAB": {"L*": 75, "a*": 1, "b*": 1, "C*": 2}, "sunlight_absorbed_by_an_opaque_piece_percent": 52, "daylight_through_a_10_nm_film_percent": 24, "width_of_hyperbolic_range_eV": 0.0, "absorption_of_a_small_sphere_in_water_um2_per_um3": {"400 to 700 nm": 12, "700 to 1350 nm": 3.7}, "mean_interband_ε2_from_800_to_2500_nm": 19}, "ground_state": {"method": "r²SCAN", "program": "dft", "energy_above_hull_meV_per_atom": 10, "magnetic_order": "none"}, "notes_on_the_results": {"notes": ["In this method it is a semimetal, whose few free carriers depend on how the Fermi level is smeared. Their plasma energy comes out about 1.4 eV (1.7 along b, 1.3 at 19° from c and 1.0 at 19° from a), which is too rough to count as a value, and the plasmon gets none either.", "Up to 8 eV, the mean ε₂ of the transitions between bands has local peaks of 22 at 1.6 eV and 9.6 at 5.1 eV. It is already over 1 at 0.3 eV, the lowest energy that is looked at, so no onset is given.", "At 633 nm, depending on the polarisation, the reflectance runs from 46 to 53%, a contrast of 7 points.", "The absorption of a small sphere of it in water has no strong, clear peak between 0.5 and 5 eV, but rises to 39 μm² per μm³ by 5 eV. The sphere's plasmon needs ε₁ near −3.5 and a small ε₂.", "From 7.00 eV to 7.82 eV, ε₁ is negative for one polarisation and positive for another, and that is the widest of several such stretches. But to count as hyperbolic it has to be larger in size than ε₂ in both, and no such range is 0.05 eV wide. Within that stretch it comes nearest at 7.40 eV, where ε is −0.60 + 6.3i at 28° from a and 0.52 + 7.1i along b.", "The remaining notes are on the crystal's structure and ground state.", "The crystal lies 10 meV per atom above another structure of this formula, one from the Materials Project in space group Pnma."]}, "run_times": {"this_property": ["r²SCAN single point with independent-particle optics (18 atoms, 240 k-points, 120-point k-mesh for the optics, 240 bands, k·p interpolation between the k-points): 55 s on 16 vCPUs (Intel Xeon)."]}}